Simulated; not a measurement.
{"formula": "Ti6Ge2Si", "space_group": "P-62m", "property": "relaxed structure and formation energy", "method": {"name": "r²SCAN", "program": "dft", "known_error": "On alloys and other crystals with few anions or none in our tests, it missed measured formation enthalpies by 0.05 eV per atom and volumes by 1.5% on average. Its competing phases and elements may have used one too. Put on one zero, their energies agreed within 0.13 meV per atom in nine of ten, but about one magnetic run in fifty ended in another state."}, "notes": ["A learned potential took the relaxation's first steps, and DFT finished it. No distortion of lower symmetry was looked for, except any that an order of spins or orbitals brings, so the crystal may be unstable against one.", "The hull is built from a list of measured and predicted phases of these elements, in the same method. Most of those were relaxed by a learned potential and then loosely by DFT, which in a few left the potential's cell as it was.", "In our tests the cohesive energies of 22 transition metals missed by 0.4 eV per atom on average, and a compound carries its elements' errors in proportion.", "The states at the Fermi level are averaged over about 0.1 eV.", "A label such as Ti1 counts that element's sites, in the structure's order.", "The formation energy is relative to ω-Ti (lower in r²SCAN than its usual form), diamond Ge and diamond Si.", "Our list of phases has no other structure of this formula, so none was compared."], "structure": {"cell": {"a": 6.886, "c": 3.518}, "sites": [["Ti", "3f", 0.2534, 0, 0], ["Ti", "3g", 0.6005, 0, 0.5], ["Ge", "2c", "1/3", "2/3", 0], ["Si", "1b", 0, 0, 0.5]], "relaxed_in": "r²SCAN", "before_relaxation": {"source": "a calculated one from the Open Quantum Materials Database", "space_group": "P-62m", "cell": {"a": 6.909, "c": 3.508}, "sites": [["Ti", "3f", 0.2543, 0, 0], ["Ti", "3g", 0.6016, 0, 0.5], ["Ge", "2c", "1/3", "2/3", 0], ["Si", "1b", 0, 0, 0.5]]}}, "values": {"formation_energy_eV_per_atom": -0.703, "energy_above_hull_meV_per_atom": 0, "cohesive_energy_eV_per_atom": 5.21, "band_gap_eV": 0.0, "states_at_fermi_level_per_eV_per_atom": 0.47, "unenhanced_sommerfeld_coefficient_mJ_per_K2_per_mol_of_atoms": 1.11, "density_g_per_cm3": 5.29, "volume_Å3_per_atom": 16.05, "magnetic_order": "none", "dimensions_of_bonding": 3, "is_polar": false, "nearest_neighbours_Å": {"Ti–Si": 2.48, "Ti–Ge": 2.61}, "neighbours": {"Ti1": "2 Si at 2.48 Å, 2 Ge at 2.61 Å and 8 Ti (2 at 2.97, 4 at 2.98 and 2 at 3.02 Å)", "Ti2": "4 Ge at 2.74 Å, 1 Si at 2.75 Å and 6 Ti (2 at 2.97 and 4 at 2.98 Å)", "Ge": "9 Ti (3 at 2.61 and 6 at 2.74 Å)", "Si": "9 Ti (6 at 2.48 and 3 at 2.75 Å) [tricapped trigonal prism]"}, "shortest_distances_of_other_pairs_Å": {"Ge–Ge": 3.52, "Si–Si": 3.52}, "lowest_mixture_of_other_formulas": [{"formula": "Ti2Ge", "space_group": "P-62m", "share_of_atoms": 0.667, "formation_energy_eV_per_atom": -0.67, "structure_is_from": "Alexandria"}, {"formula": "Ti2Si", "space_group": "I4/mcm", "share_of_atoms": 0.333, "formation_energy_eV_per_atom": -0.714, "structure_is_by_analogy": true}], "energy_above_that_mixture_meV_per_atom": -18}, "notes_on_the_results": {"notes": ["The relaxed crystal is itself among the listed phases, one from OQMD.", "No lower state came from starting with parallel or opposed spins."]}, "run_times": {"relaxation_and_ground_state": ["The learned potential PET-MAD, first guess at the structure, which DFT may not use (9 atoms): 11 s on 4 vCPUs (AMD EPYC).", "r²SCAN single point, 9 runs: from 6 s (9 atoms, 250 k-points, light settings) to 42 s (18 atoms, 5×5×5 k-mesh, spin-polarised, light settings) on 4 vCPUs (AMD EPYC), summing to 2.9 min.", "r²SCAN single point, 3 runs (18 atoms, 180 k-points, spin-polarised, light settings): 27 to 33 s each on 16 vCPUs (AMD EPYC), summing to 92 s.", "r²SCAN relaxation (9 atoms, 396 k-points, 6 steps): 24 s on 4 vCPUs (AMD EPYC).", "r²SCAN single point with band energies (9 atoms, 396 k-points, bands at 158 k-points): 18 s on 16 vCPUs (AMD EPYC).", "Together these used 43 vCPU-minutes."]}}